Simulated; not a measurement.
{"material": "amorphous SiO₂/largely crystalline HfO₂ with an oxide layer of 75% Ca and 25% Nb", "family": "dipole layers between amorphous silica and largely crystalline hafnia", "design": {"dopant": "Nb", "codopant": "Ca", "share": 75}, "added_cations_1e14_per_cm2": {"Ca": 5.44, "Nb": 1.81}, "method": "Learned potentials made this structure. NEP89 quenched the two films, and PET-MAD relaxed them, and then, with every mass set to 25 u, melted the middle of the stack at 5000 K, held it at 3200 K for 4.5 ps, cooled it to 1400 K in 9 ps and then to 100 K, and relaxed it. r²SCAN at 500 eV (PAW, Γ point, dipole correction) then relaxed it for up to 12 steps, towards 0.12 eV/Å. Atoms tagged 0 stayed where the potentials put them, and those tagged 2 moved as one body. The undoped stacks' and crystalline oxides' values were calculated beforehand in the DFT code, with the same PAW files. A threshold shift is the vacuum step of a blank, which is the same stack with a layer of HfO₂, less this stack's.", "check_against_measurements": "This method missed its check: for six elements, differences between mean shifts were 0.32 V off, where 0.25 was allowed and predicting no change gives 0.44. That supports a large change's direction, and not its size. The other quantities are unchecked. No measured shift was compared for Ca. No measured shift was compared for Nb.", "limits": "There is no silicon channel, gate metal or fixed charge, and the layer was put at the interface by hand. The potentials have no explicit long-range electrostatics. PET-MAD's energies favour large dipoles more than r²SCAN's do, so it probably exaggerates differences between layers. The slab's free faces can set its gap. The melt's height is fixed by an assumed volume for each oxide, which the added thickness mostly repeats.", "note": "This is one small glass. Its step scatters from glass to glass by 0.6 to 1.2 V, depending on the layer, so only the mean of many is a prediction. A state's shares are as the DFT code divides it among the atoms, and another division would give other shares.", "zero_of_the_shifts": "The blank only adds HfO₂ to HfO₂, which should shift nothing, yet its vacuum step lies 0.26 ± 0.05 V from that of the stack with no layer, for an unknown cause. So the zero of these shifts is unsure by about that much, and those from the blank were mostly more negative than the measured ones.", "threshold_shift_of_all_cells_V": {"mean": -0.777, "standard_error": 0.077, "cells": 128, "mean_from_the_stack_with_no_layer": -0.513}, "r2SCAN": {"vacuum_step_hafnia_less_silica_eV": -0.175, "slab_gap_eV": 3.248, "highest_filled_state_shares": {"O": 0.95, "Si": 0.0, "Hf": 0.05, "Ca": 0.0, "Nb": 0.0}, "lowest_empty_state_shares": {"O": 0.33, "Si": 0.01, "Hf": 0.06, "Ca": 0.01, "Nb": 0.59}, "threshold_shift_V": -1.469, "largest_force_left_eV_per_angstrom": 0.512, "dopants": {"Ca": {"effective_coordination_number": 4.99, "oxygen_bond_angstrom": 2.374, "share_of_its_oxygens_on_Si": 0.4, "share_of_its_oxygens_on_Hf": 0.76}, "Nb": {"effective_coordination_number": 4.55, "oxygen_bond_angstrom": 1.911, "share_of_its_oxygens_on_Si": 0.3, "share_of_its_oxygens_on_Hf": 0.7}}, "Si_O_Si_bridges": 42, "oxygens_on_one_Si": 12, "O_O_bonds": 0}, "structure_from_the_learned_potentials": {"cell_angstrom": [10.5, 10.5, 29.0], "elements": "O O O O O O Si Si Si O O O Si O Si Si Si Si O O O O O Si O O O Si O O Si O O O Si O O O Si O O Si O O O O O Si Si O Si O O O O O Si O O Si O Si O Si Si Si O O Si O O O O Hf Hf O Hf Hf O O Hf O O O Hf O O O O O O O Hf O Hf O O O O O Hf Hf O O O Hf Hf Hf O Hf O Hf O O O Hf O Hf O O O O O Hf O O O O O Hf O O Hf O Hf O O O Hf O O Hf Hf O Ca Nb Ca O O O Ca O Ca Ca O O Ca Nb O O O O O", "tags": "1100110000001101000110000111010110110110110000010000101110000101010101111222211212222121212221212122212221121111211212122121111222121111111122121111111111111111111", "positions_angstrom": [[2.152, 8.22, 10.962], [3.539, 5.502, 10.686], [2.245, 6.961, 6.045], [9.739, 0.756, 5.258], [10.473, 1.432, 10.657], [5.992, 10.409, 10.694], [4.377, 3.445, 6.826], [8.325, 4.834, 6.606], [2.793, 5.748, 6.973], [3.972, 4.904, 6.194], [1.731, 2.239, 8.896], [9.006, 8.667, 5.586], [3.755, 9.986, 13.964], [3.908, 9.528, 12.439], [6.05, 4.673, 8.834], [7.242, 0.5, 11.521], [5.438, 9.182, 6.662], [8.047, 7.608, 6.383], [8.058, 1.578, 7.029], [2.236, 2.129, 11.758], [5.169, 6.053, 12.672], [2.16, 9.079, 7.795], [0.265, 2.458, 6.835], [9.608, 6.411, 8.617], [4.755, 3.789, 8.386], [6.931, 4.026, 10.012], [5.084, 3.61, 11.792], [9.983, 10.428, 10.883], [3.973, 8.956, 5.987], [2.854, 4.501, 12.943], [6.451, 1.424, 6.906], [7.292, 2.092, 11.712], [5.457, 6.001, 15.272], [10.213, 9.863, 7.465], [1.619, 3.485, 12.563], [0.86, 3.914, 11.091], [1.187, 9.284, 5.388], [5.698, 6.171, 9.313], [5.074, 1.663, 15.33], [9.506, 5.06, 7.719], [9.256, 6.422, 10.171], [4.174, 4.939, 12.094], [5.422, 9.258, 8.305], [1.712, 4.614, 7.445], [3.032, 2.526, 6.712], [6.487, 8.022, 6.256], [5.645, 2.652, 6.194], [4.138, 6.604, 9.684], [9.346, 2.083, 6.169], [3.34, 6.514, 8.286], [2.411, 8.58, 6.259], [6.914, 4.845, 7.453], [7.399, 10.369, 12.987], [8.411, 7.38, 7.992], [0.243, 9.438, 9.872], [8.397, 10.413, 10.51], [1.247, 2.415, 10.463], [0.404, 7.352, 8.388], [8.251, 6.157, 5.669], [1.647, 2.975, 7.467], [6.047, 0.08, 6.103], [3.464, 9.082, 10.958], [5.942, 1.275, 8.439], [6.696, 3.597, 11.574], [10.173, 9.781, 5.844], [5.193, 0.053, 9.292], [8.738, 3.546, 5.685], [3.673, 10.37, 9.882], [0.667, 8.96, 8.409], [6.027, 0.534, 16.031], [4.594, 7.988, 10.403], [4.397, 0.982, 14.023], [4.742, 5.014, 17.687], [2.094, 4.446, 22.21], [9.091, 4.44, 22.216], [0.342, 0.304, 21.918], [0.348, 7.029, 23.311], [8.889, 5.336, 18.509], [5.784, 4.354, 20.177], [7.345, 5.555, 21.931], [8.636, 8.967, 13.673], [7.345, 0.306, 21.925], [5.597, 5.886, 23.742], [0.327, 3.026, 21.727], [3.844, 1.776, 23.311], [8.911, 4.254, 20.118], [2.092, 0.636, 23.728], [10.062, 9.711, 12.317], [5.591, 3.074, 23.695], [2.163, 9.979, 14.401], [2.102, 8.329, 23.674], [3.861, 8.278, 21.722], [0.339, 1.778, 23.31], [2.379, 4.697, 19.878], [3.852, 7.032, 23.31], [7.452, 4.024, 17.897], [9.098, 8.327, 23.688], [3.838, 2.111, 16.281], [2.098, 5.89, 23.734], [2.086, 3.076, 23.677], [5.598, 9.691, 22.206], [4.34, 5.527, 19.532], [9.094, 0.631, 23.736], [3.847, 0.306, 21.916], [5.602, 8.328, 23.686], [7.119, 8.404, 19.528], [6.86, 6.162, 13.828], [5.597, 4.44, 22.219], [10.49, 6.835, 18.808], [3.934, 8.713, 19.425], [1.52, 7.882, 16.428], [6.176, 4.517, 16.372], [5.589, 0.631, 23.734], [8.98, 9.256, 20.072], [1.924, 2.233, 18.288], [7.342, 1.778, 23.318], [5.626, 9.695, 20.07], [9.093, 9.69, 22.209], [2.982, 7.033, 18.696], [9.1, 5.884, 23.74], [3.852, 3.027, 21.729], [7.492, 9.581, 17.619], [3.849, 5.553, 21.926], [0.29, 8.71, 19.453], [10.48, 4.307, 17.85], [5.396, 7.166, 19.882], [5.516, 1.997, 18.904], [9.085, 3.074, 23.694], [7.34, 3.024, 21.733], [2.096, 9.695, 22.202], [5.247, 8.155, 17.518], [0.344, 5.552, 21.925], [1.53, 5.565, 18.259], [2.072, 9.379, 20.106], [9.046, 0.491, 17.307], [8.627, 1.607, 18.931], [9.549, 9.721, 15.426], [7.851, 5.082, 15.263], [3.715, 1.532, 18.188], [3.621, 10.128, 18.062], [0.342, 8.277, 21.725], [7.35, 7.031, 23.317], [7.118, 2.838, 19.581], [7.351, 8.276, 21.728], [0.319, 7.319, 11.625], [0.788, 8.919, 15.201], [7.246, 7.662, 10.336], [0.118, 10.016, 17.964], [2.21, 5.113, 16.536], [7.743, 6.906, 18.446], [3.657, 6.83, 16.284], [7.473, 4.488, 12.665], [1.284, 3.055, 16.169], [8.799, 3.19, 14.348], [0.631, 3.321, 13.8], [7.931, 7.461, 12.556], [0.165, 2.591, 19.517], [6.134, 9.113, 16.271], [0.032, 7.774, 13.948], [9.561, 1.931, 16.102], [6.032, 2.944, 15.109], [4.514, 9.003, 15.016], [7.214, 8.145, 14.998]]}, "structure_after_r2SCAN": {"cell_angstrom": [10.5, 10.5, 29.0], "elements": "O O O O O O Si Si Si O O O Si O Si Si Si Si O O O O O Si O O O Si O O Si O O O Si O O O Si O O Si O O O O O Si Si O Si O O O O O Si O O Si O Si O Si Si Si O O Si O O O O Hf Hf O Hf Hf O O Hf O O O Hf O O O O O O O Hf O Hf O O O O O Hf Hf O O O Hf Hf Hf O Hf O Hf O O O Hf O Hf O O O O O Hf O O O O O Hf O O Hf O Hf O O O Hf O O Hf Hf O Ca Nb Ca O O O Ca O Ca Ca O O Ca Nb O O O O O", "tags": "1100110000001101000110000111010110110110110000010000101110000101010101111222211212222121212221212122212221121111211212122121111222121111111122121111111111111111111", "positions_angstrom": [[2.353, 7.896, 10.622], [3.721, 5.442, 10.697], [2.245, 6.961, 6.045], [9.739, 0.756, 5.258], [10.662, 1.484, 10.845], [6.118, 10.376, 10.656], [4.377, 3.445, 6.826], [8.325, 4.834, 6.606], [2.793, 5.748, 6.973], [3.972, 4.904, 6.194], [1.731, 2.239, 8.896], [9.006, 8.667, 5.586], [3.8, 9.791, 13.995], [3.588, 9.374, 12.462], [6.05, 4.673, 8.834], [7.415, 0.417, 11.43], [5.438, 9.182, 6.662], [8.047, 7.608, 6.383], [8.058, 1.578, 7.029], [2.523, 2.245, 11.68], [5.608, 6.074, 12.4], [2.16, 9.079, 7.795], [0.265, 2.458, 6.835], [9.608, 6.411, 8.617], [4.755, 3.789, 8.386], [6.969, 4.046, 10.0], [5.299, 3.574, 11.913], [10.156, 10.463, 10.88], [3.973, 8.956, 5.987], [3.127, 4.598, 12.964], [6.451, 1.424, 6.906], [7.432, 2.009, 11.641], [5.589, 5.434, 14.882], [10.213, 9.863, 7.465], [1.909, 3.574, 12.521], [1.066, 3.996, 11.09], [1.187, 9.284, 5.388], [5.67, 6.176, 9.243], [5.644, 1.408, 14.962], [9.506, 5.06, 7.719], [9.316, 6.364, 10.175], [4.464, 4.969, 12.073], [5.422, 9.258, 8.305], [1.712, 4.614, 7.445], [3.032, 2.526, 6.712], [6.487, 8.022, 6.256], [5.645, 2.652, 6.194], [4.111, 6.652, 9.705], [9.346, 2.083, 6.169], [3.34, 6.514, 8.286], [2.411, 8.58, 6.259], [6.914, 4.845, 7.453], [7.571, 10.164, 12.837], [8.411, 7.38, 7.992], [0.511, 9.567, 9.864], [8.605, 10.48, 10.406], [1.401, 2.472, 10.49], [0.404, 7.352, 8.388], [8.251, 6.157, 5.669], [1.647, 2.975, 7.467], [6.047, 0.08, 6.103], [3.499, 8.982, 10.904], [5.942, 1.275, 8.439], [6.886, 3.525, 11.556], [10.173, 9.781, 5.844], [5.246, 0.027, 9.307], [8.738, 3.546, 5.685], [3.738, 10.338, 9.945], [0.667, 8.96, 8.409], [6.537, 0.254, 15.629], [4.755, 7.984, 10.457], [4.521, 0.764, 13.981], [4.986, 4.802, 17.4], [2.383, 4.3, 21.872], [9.38, 4.294, 21.878], [0.631, 0.159, 21.58], [0.637, 6.884, 22.973], [9.051, 5.064, 18.02], [6.06, 4.169, 19.841], [7.634, 5.409, 21.593], [8.903, 8.854, 13.618], [7.634, 0.16, 21.587], [5.886, 5.74, 23.404], [0.616, 2.88, 21.389], [4.133, 1.631, 22.973], [9.173, 4.12, 19.725], [2.381, 0.491, 23.39], [10.23, 9.622, 12.248], [5.88, 2.928, 23.357], [2.334, 9.829, 14.738], [2.392, 8.184, 23.336], [4.15, 8.133, 21.384], [0.628, 1.632, 22.972], [2.563, 4.514, 19.5], [4.141, 6.886, 22.972], [7.608, 3.658, 17.585], [9.387, 8.181, 23.35], [4.822, 2.246, 16.124], [2.387, 5.744, 23.396], [2.375, 2.93, 23.339], [5.887, 9.545, 21.868], [4.573, 5.318, 19.235], [9.383, 0.486, 23.398], [4.136, 0.16, 21.578], [5.891, 8.182, 23.348], [7.397, 8.158, 19.266], [7.205, 5.944, 13.824], [5.886, 4.295, 21.88], [10.669, 6.583, 18.594], [4.231, 8.52, 19.093], [1.659, 7.355, 16.367], [6.232, 4.002, 16.102], [5.878, 0.485, 23.396], [9.309, 9.102, 19.697], [2.291, 1.92, 17.884], [7.63, 1.632, 22.98], [5.919, 9.462, 19.752], [9.382, 9.545, 21.871], [3.241, 6.842, 18.431], [9.39, 5.738, 23.402], [4.141, 2.881, 21.391], [7.646, 9.395, 17.484], [4.138, 5.408, 21.588], [0.582, 8.407, 19.198], [10.744, 4.146, 17.438], [5.652, 6.952, 19.598], [5.808, 1.669, 18.904], [9.374, 2.929, 23.356], [7.629, 2.878, 21.395], [2.385, 9.549, 21.864], [5.45, 7.815, 17.248], [0.633, 5.406, 21.587], [1.769, 5.468, 17.856], [2.368, 9.23, 19.724], [9.28, 0.237, 17.131], [9.011, 1.401, 18.759], [9.567, 9.555, 15.362], [8.054, 4.841, 15.28], [4.158, 1.386, 17.864], [4.137, 9.992, 17.652], [0.631, 8.131, 21.387], [7.639, 6.885, 22.979], [7.432, 2.613, 19.35], [7.64, 8.13, 21.39], [0.431, 7.206, 11.603], [0.933, 8.763, 15.517], [7.168, 7.269, 10.65], [0.444, 9.536, 17.42], [2.545, 4.798, 16.242], [8.004, 6.693, 18.123], [3.944, 6.5, 15.922], [7.808, 4.384, 12.558], [1.445, 2.868, 15.923], [9.019, 2.976, 14.22], [0.894, 3.302, 13.715], [8.346, 7.224, 12.594], [0.565, 2.56, 19.179], [6.361, 8.862, 16.1], [0.268, 7.808, 14.033], [9.788, 1.689, 15.962], [6.62, 2.593, 14.512], [4.73, 8.752, 14.814], [7.412, 7.836, 14.904]]}, "run_times": ["melt and quench of 2 cells with the learned potential PET-MAD, 64 runs (163 atoms): 3,437 to 7,328 s each on 4 vCPUs (AMD EPYC).", "r²SCAN relaxation, 128 runs (163 atoms): 124 to 927 s each on 16 vCPUs (AMD EPYC, Intel Xeon).", "HSE06 single point, 4 runs (163 atoms): 582 to 1,084 s each on 16 vCPUs (AMD EPYC, Intel Xeon)."]}